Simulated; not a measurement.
{"material": "amorphous Ge₄₁Sb₂₇S₂₅Te₇", "family": "selector and phase-change alloys", "design": {"base": "Ge", "second": "Te", "second_percent": 7, "third": "S", "third_percent": 25, "fourth": "Sb", "fourth_percent": 27}, "nominal_atomic_percent": {"Ge": 41.0, "S": 25.0, "Sb": 27.0, "Te": 7.0}, "method": "One cell of this glass, which learned potentials quenched from the melt and DFT then relaxed. One cell's values scatter about the glass's. The melts were cooled under a load, which was chosen to bring six trial glasses near their measured densities. So fast a quench leaves more disorder than a real glass has, and the composition may really crystallise or unmix. VASP then calculated the cells in r²SCAN+rVV10 at one k-point, without spin. A cell counts as relaxed if no force is over 0.15 eV/Å. A learned potential proposes how the ions follow a strain or a field, and directions in which it slides are pinned. That can leave one cell's modulus a fifth too high. The moduli are Voigt's averages, an upper bound. Neighbours are counted within 0.4 Å of the sum of their covalent radii but not across four-membered rings, and their means are over the atoms. The mean bond length averages each kind of bond's median. The formation energy is from the elements' crystals and molecules, whose runs had their own cutoff and k-meshes, with no correction. The electrons' responses are plain r²SCAN's. The spectrum is of independent electrons on a finer mesh, with the empty bands raised by HSE06's shift. Tauc's line is fitted where α is 100,000 to 400,000 per cm. The index is at 1550 nm, from that spectrum alone. The index leaves out the defects' absorption, below the Tauc gap or under 0.25 eV in r²SCAN. A nearly gapless cell's index can be a fifth from the others'.", "check_against_measurements": {"summary": "Against measurements on chalcogenide films and glasses, this method's mean error, and its root-mean-square error in a change, were: density 3% low and 4% (32 cases, and 1 with no value); Young's modulus 14% low and 20% (32 cases); index 7% high and 11% (18 cases); dielectric constant κ 4% high and 24% (8 cases, and 2 with no value); Tauc gap 22% low and 29% (27 cases). Over amorphous materials of all sorts, they were 1% high and 2% for 50 bond lengths, and 1% high and 13% for 53 coordination numbers. Between like materials the Tauc gap did no better than predicting no change. There were too few cases to judge dielectric constant κ. No formation energy or thermal conductivity was compared.", "properties": {"density": {"bar": "met", "least_change_taken_as_resolved": "10%"}, "Young's modulus": {"bar": "missed, with an error in a change of 20%, against a bar of 13% and 44% for predicting no change", "least_change_taken_as_resolved": "22%"}, "refractive index": {"bar": "missed, with an error in a change of 11%, against a bar of 3.5% and 22% for predicting no change", "least_change_taken_as_resolved": "13%"}, "mean bond length": {"bar": "missed, with an error in a change of 2.7% among films, against a bar of 2% and 22% for predicting no change", "least_change_taken_as_resolved": "4%"}, "mean coordination number": {"bar": "missed, with an error in a change of 13% (15% among films), against a bar of 10% and 69% for predicting no change", "least_change_taken_as_resolved": "17%"}}, "failed": {"Tauc gap, between like materials": "an error in a change of 29%, against a bar of 9% and 24% for predicting no change"}}, "atoms_in_the_cell": {"Ge": 40, "S": 24, "Sb": 26, "Te": 7}, "density_g_per_cm3": 4.925, "youngs_modulus_gpa": 43.326, "mean_coordination": 3.134, "mean_bond_length_angstrom": 2.56, "formation_energy_ev_per_atom": -0.009, "bulk_modulus_gpa": 26.707, "shear_modulus_gpa": 17.617, "failures": [], "structure_from_the_learned_potential": {"cubic_cell_side_angstrom": 13.775, "positions_angstrom": {"Ge": [[12.354, 8.875, 7.22], [11.787, 1.326, 6.073], [12.098, 1.342, 1.467], [12.945, 12.711, 9.109], [7.331, 2.18, 3.053], [8.243, 7.525, 0.918], [12.211, 9.962, 12.027], [0.513, 2.019, 2.465], [5.692, 6.51, 6.417], [5.255, 4.636, 4.649], [3.22, 13.638, 13.448], [8.806, 8.293, 7.275], [0.563, 9.919, 1.21], [12.633, 1.468, 9.341], [0.872, 1.916, 10.768], [1.876, 6.034, 1.216], [12.358, 11.142, 0.411], [3.325, 4.119, 9.009], [5.55, 10.12, 7.046], [8.984, 12.423, 8.305], [6.52, 5.172, 12.421], [7.652, 10.296, 8.309], [13.175, 11.442, 6.997], [11.11, 6.581, 1.076], [2.25, 5.629, 6.072], [12.816, 13.447, 13.497], [11.881, 12.731, 5.346], [8.575, 0.227, 3.84], [1.101, 12.065, 10.471], [1.08, 13.73, 12.24], [11.36, 5.733, 8.896], [10.113, 13.665, 1.955], [10.178, 11.182, 1.608], [10.584, 2.465, 8.06], [4.408, 2.191, 0.006], [10.895, 13.554, 12.021], [0.139, 6.104, 9.14], [8.091, 4.338, 8.954], [1.302, 13.546, 3.326], [8.341, 3.709, 1.36]], "S": [[6.177, 4.419, 10.347], [2.891, 1.976, 9.876], [7.377, 6.636, 8.104], [6.138, 8.568, 5.47], [7.337, 3.226, 13.213], [4.639, 5.779, 13.397], [11.993, 7.232, 5.674], [3.773, 6.746, 7.563], [1.075, 4.469, 7.842], [11.482, 2.66, 4.24], [0.508, 8.02, 8.002], [7.704, 5.677, 2.224], [9.833, 5.118, 10.368], [7.262, 9.77, 10.436], [0.332, 1.553, 6.31], [13.025, 12.478, 3.409], [3.56, 3.667, 5.876], [10.726, 8.078, 8.717], [11.099, 4.505, 7.044], [11.165, 1.754, 11.08], [2.731, 8.641, 4.04], [0.542, 9.927, 11.093], [1.558, 11.286, 6.304], [8.017, 6.823, 12.529]], "Sb": [[8.674, 0.121, 13.392], [3.543, 12.286, 9.444], [4.066, 9.434, 12.655], [4.918, 12.16, 11.956], [0.143, 9.013, 3.697], [0.199, 4.038, 12.241], [2.412, 11.846, 1.56], [5.35, 8.172, 1.115], [8.56, 1.094, 6.423], [10.828, 11.569, 10.234], [2.066, 5.821, 10.983], [8.147, 11.05, 13.639], [7.637, 11.552, 4.041], [9.983, 10.946, 5.691], [3.744, 6.665, 3.02], [5.931, 0.739, 7.569], [5.321, 12.358, 5.651], [2.341, 13.589, 5.842], [3.518, 9.515, 8.618], [0.005, 3.514, 4.634], [1.961, 3.388, 0.63], [4.533, 10.45, 2.916], [5.373, 8.168, 10.434], [1.45, 8.045, 13.119], [9.658, 7.137, 4.939], [10.831, 9.357, 3.436]], "Te": [[7.768, 3.605, 5.204], [7.319, 0.031, 9.889], [10.917, 3.763, 0.521], [6.165, 12.384, 1.384], [4.739, 2.068, 2.697], [13.436, 6.287, 2.672], [12.099, 7.311, 12.434]]}}, "structure_relaxed_by_dft": {"cubic_cell_side_angstrom": 13.764, "positions_angstrom": {"Ge": [[12.19, 9.05, 7.635], [10.892, 1.147, 5.352], [11.994, 1.329, 1.286], [13.022, 12.675, 8.896], [7.542, 2.171, 3.387], [8.367, 7.36, 0.912], [12.411, 10.105, 11.887], [0.399, 1.917, 2.312], [5.613, 6.439, 6.163], [5.062, 4.617, 4.213], [3.348, 0.105, 13.567], [8.841, 8.02, 7.285], [0.635, 9.833, 1.207], [12.41, 1.318, 9.267], [0.623, 1.947, 10.706], [1.715, 5.979, 1.123], [12.518, 11.183, 0.326], [3.062, 4.019, 8.716], [5.65, 10.028, 6.996], [9.029, 12.242, 8.033], [6.67, 5.004, 12.514], [7.71, 10.108, 8.307], [0.022, 11.438, 6.864], [11.002, 7.099, 1.145], [1.905, 6.088, 5.958], [12.775, 13.51, 13.308], [12.319, 12.865, 5.486], [8.973, 0.296, 4.016], [1.123, 12.264, 10.458], [1.167, 0.095, 12.26], [11.293, 5.552, 8.93], [10.108, 13.629, 1.901], [10.35, 11.188, 1.53], [10.804, 2.289, 7.559], [4.78, 2.688, 13.698], [10.835, 13.322, 11.829], [0.084, 5.989, 9.149], [7.968, 4.385, 9.112], [1.317, 13.487, 3.099], [8.575, 3.64, 1.585]], "S": [[6.135, 4.32, 10.454], [2.501, 1.923, 9.526], [7.319, 6.448, 8.1], [6.271, 8.508, 5.396], [7.506, 3.078, 13.372], [4.695, 5.139, 13.514], [12.225, 7.335, 5.985], [3.734, 6.776, 7.408], [0.915, 4.501, 7.635], [11.31, 2.915, 4.028], [0.383, 8.06, 8.447], [7.737, 5.606, 2.275], [9.797, 4.728, 10.402], [7.101, 9.768, 10.44], [0.347, 1.521, 6.115], [13.114, 12.347, 3.4], [3.045, 4.115, 5.182], [10.5, 7.715, 8.905], [11.047, 4.476, 6.958], [10.693, 1.487, 10.741], [2.883, 8.292, 4.018], [0.82, 10.101, 11.109], [2.223, 12.173, 6.6], [7.912, 6.801, 12.474]], "Sb": [[8.659, 13.631, 13.317], [3.656, 11.982, 9.637], [3.931, 9.404, 12.744], [5.094, 12.305, 12.096], [0.047, 9.047, 3.711], [0.117, 4.078, 12.173], [2.503, 11.774, 1.387], [5.492, 8.492, 1.186], [8.162, 1.912, 7.883], [10.971, 11.392, 9.988], [2.096, 5.635, 10.854], [8.14, 10.863, 0.044], [7.99, 11.678, 4.482], [10.359, 11.026, 6.017], [3.874, 6.609, 2.568], [5.012, 0.395, 8.314], [5.602, 12.465, 5.936], [2.493, 0.54, 5.397], [3.504, 9.31, 8.399], [13.734, 3.411, 4.524], [1.889, 3.328, 0.539], [4.474, 10.431, 3.105], [5.236, 8.105, 10.45], [1.392, 7.957, 13.072], [10.052, 6.965, 5.005], [10.928, 9.089, 3.065]], "Te": [[7.348, 3.584, 5.595], [6.761, 0.35, 10.518], [11.004, 3.733, 0.515], [6.347, 12.31, 1.728], [5.026, 2.058, 2.613], [13.395, 6.336, 2.675], [11.712, 7.634, 12.37]]}}, "run_times": ["melt and quench on a learned NEP in LAMMPS, and an anneal on PET-MAD-S 1.6, 6 runs (97 to 103 atoms): 931 to 1,411 s each on 4 vCPUs (AMD EPYC).", "r²SCAN+rVV10 relaxation in VASP, 6 runs (97 to 103 atoms): 389 to 4,934 s each on 16 vCPUs (AMD EPYC, Intel Xeon).", "r²SCAN response to a field in VASP, with no result, 2 runs: 56 to 131 s each on 16 vCPUs (AMD EPYC, Intel Xeon).", "r²SCAN+rVV10 elastic constants in VASP, 6 runs (97 to 103 atoms): 657 to 2,265 s each on 16 vCPUs (AMD EPYC, Intel Xeon).", "HSE06 levels in VASP, 4 runs (97 to 103 atoms): 122 to 243 s each on 16 vCPUs (AMD EPYC, Intel Xeon).", "r²SCAN optical spectrum in VASP, 4 runs (97 to 103 atoms): 411 to 776 s each on 16 vCPUs (AMD EPYC, Intel Xeon).", "r²SCAN response to a field in VASP, 2 runs (103 atoms): 3,349 to 8,964 s each on 16 vCPUs (AMD EPYC).", "r²SCAN+rVV10 force constants in VASP, 2 runs (103 atoms): 577 to 791 s each on 16 vCPUs (AMD EPYC)."]}